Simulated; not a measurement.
{"formula": "La2MgGeO6", "space_group": "R-3", "property": "surface energy and band edges", "of": {"face": "(1 0 -1 4)", "termination": "O, with O at 0.09 Å and La2MgGeO2 at 1.25 Å beneath it as cut"}, "method": {"name": "r²SCAN on a slab, with HSE06 for the band edges that are marked so", "program": "dft", "known_error": "In our tests on ten faces, ionisation energies were on average 0.4 eV off in HSE06 and 0.8 in r²SCAN, and up to 1.1 and 1.7 too low (MgO), and seven faces' affinities 0.3 and 0.4 eV off on average, and up to 0.9 and 1.2; the surface energy is untested."}, "notes": ["The band edges are the crystal's own, and leave out the face's states in the gap.", "The cut breaks 18.6 La–O (2.73 to 2.78 Å), 4.7 Ge–O (1.89 Å) and 4.7 Mg–O (2.04 Å) bonds per nm², for the two new faces together.", "The slab is bare and stoichiometric. A learned potential (PET-OMat) chose its cut and starting positions, from which r²SCAN relaxed it, with its middle held. A reconstruction may have been missed.", "The remaining notes are on the crystal's structure and ground state.", "The gap in r²SCAN is typically 20 to 30% too narrow, by our tests."], "structure": {"cell": {"a": 5.521, "c": 13.334}, "sites": [["La", "6c", 0, 0, 0.2506], ["Mg", "3a", 0, 0, 0], ["Ge", "3b", 0, 0, 0.5], ["O", "18f", 0.0148, 0.4494, 0.2477]], "relaxed_in": "r²SCAN", "starting_structure": "a measured one from the Crystallography Open Database", "slab": {"atoms": 60, "thickness_A": 16.4, "surface_cell": {"a": 5.52, "b": 7.77, "gamma": 90.0}}}, "values": {"surface_energy_J_per_m2": 1.26, "ionisation_energy_eV": 6.69, "electron_affinity_eV": 1.8, "ionisation_energy_hse06_eV": 7.41, "electron_affinity_hse06_eV": 1.42, "gap_at_face_eV": 3.85, "filled_surface_states_above_valence_top_eV": 0.31, "empty_surface_states_below_conduction_bottom_eV": 0.72, "tensile_surface_stress_averaged_over_directions_N_per_m": 1.3, "outer_atoms_move_out_from_slab_middle_A": {"O": -0.24}}, "ground_state": {"method": "r²SCAN", "program": "dft", "energy_above_hull_meV_per_atom": 0, "magnetic_order": "none"}, "notes_on_the_results": {"notes": ["The remaining notes are on the crystal's structure and ground state.", "The crystal's relaxation began in space group R3 with 10 atoms in the primitive cell, and ended within 0.03 Å of the higher symmetry of space group R-3."]}, "run_times": {"this_property": ["The learned potential PET-OMat, first guess at the structure, which DFT may not use (10 atoms): 7 s on 4 vCPUs (Intel Xeon).", "The learned potential PET-OMat, screening and relaxations of candidate slabs, 3 runs (at most 128 atoms): from 73 s (1 face) to 9.6 min (13 faces) on 16 vCPUs, summing to 13 min.", "r²SCAN relaxation in a fixed cell, 2 runs (40 atoms, 9 k-points, cell with vacuum): 49 s (7 steps) and 69 s (9 steps) on 4 vCPUs.", "r²SCAN relaxation in a fixed cell, 4 runs (cell with vacuum): from 29 s (60 atoms, 6 k-points, 7 steps) to 70 s (100 atoms, 6 k-points, 7 steps) on 16 vCPUs (AMD EPYC), summing to 2.8 min.", "r²SCAN single point, 3 runs: from 13 s (10 atoms, 108 k-points) to 31 s (40 atoms, 12 k-points, cell with vacuum) on 4 vCPUs, summing to 57 s.", "r²SCAN single point, 9 runs: from 7 s (40 atoms, 6 k-points, cell with vacuum) to 50 s (100 atoms, 12 k-points, cell with vacuum) on 16 vCPUs (AMD EPYC), summing to 2.9 min.", "r²SCAN single point with band energies, 3 runs (12 k-points, cell with vacuum): from 62 s (60 atoms, bands at 29 k-points) to 2.3 min (100 atoms, bands at 22 k-points) on 16 vCPUs (AMD EPYC), summing to 4.5 min.", "r²SCAN single point with band energies, 2 runs (10 atoms, bands at 1 k-point): 5 s (50 k-points) and 6 s (4×4×4 k-mesh) on 4 vCPUs (AMD EPYC).", "HSE06 single point with band energies (10 atoms, 50 k-points, bands at 3 k-points): 26 s on 16 vCPUs (Intel Xeon).", "HSE06 single point, 3 runs (6 k-points, cell with vacuum): from 47 s (40 atoms) to 99 s (60 atoms) on 16 vCPUs (AMD EPYC), summing to 3.3 min.", "Together these used 7.2 vCPU-hours.", "These runs were for 3 cuts of its faces together."]}}